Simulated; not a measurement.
{"formula": "La3Cu4Ga4", "space_group": "Immm", "property": "Bader charges", "method": {"name": "r²SCAN, with Bader's analysis of the density", "program": "our DFT code", "known_error": "In our tests on over 100 crystals, our DFT code's and VASP's mean charges of an element differed by 0.01 e in the median, and by about 0.3 e at most, in perchlorates, where our DFT code's match a calculation with all the electrons."}, "notes": ["Sites are numbered by element in the order of the structure's list, and are given only where an element's atoms differ by 0.05 e or more.", "A Bader charge is not an oxidation state: in a salt it's usually smaller, and in an alloy it also counts how the atoms share the space.", "Our own script averages the atoms' charges, and gives any maximum of the density on a bond between two like atoms of a non-metal or metalloid to those atoms.", "Electrons between the atoms, as in an electride, count as an atom's unless the density has a maximum there."], "caution": "The crystal's structure or ground state is in some doubt; see the notes after the results.", "structure": {"cell": {"a": 4.17, "b": 4.248, "c": 25.59}, "sites": [["La", "2a", 0, 0, 0], ["La", "4j", 0.5, 0, 0.3494], ["Cu", "4i", 0, 0, 0.4511], ["Cu", "4j", 0.5, 0, 0.1967], ["Ga", "4i", 0, 0, 0.2502], ["Ga", "4j", 0.5, 0, 0.0994]], "relaxed_in": "r²SCAN", "starting_structure": "a calculated one from the Alexandria database"}, "values": {"mean_charges_e": {"La": 1.49, "Cu": -0.69, "Ga": -0.43}, "charges_of_unlike_sites_e": {"Cu1": -0.72, "Cu2": -0.65, "Ga1": -0.18, "Ga2": -0.68}, "mean_basin_volumes_Å3": {"La": 23.0, "Cu": 19.0, "Ga": 20.4}}, "ground_state": {"method": "r²SCAN", "program": "our DFT code", "energy_above_hull_meV_per_atom": 50, "magnetic_order": "none"}, "notes_on_the_results": {"notes": ["The remaining notes are on the crystal's structure and ground state.", "Another structure of this formula, one from Alexandria in space group Immm too but with its atoms arranged differently, lies 15 meV per atom below the crystal."]}, "run_times": {"this_property": ["Our DFT code, r²SCAN single point with Bader charges (11 atoms, 400 k-points): 43 s on 4 vCPUs (Intel Xeon)."]}}